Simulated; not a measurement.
{"formula": "Y4ScSe7", "space_group": "Cm", "property": "plasma frequency and Fermi velocity", "method": {"name": "r²SCAN+rVV10", "program": "The DFT code and BoltzTraP2 26.3.1", "known_error": "In our tests on 28 metals, its plasma frequencies missed the measured ones by 13% in the median and were mostly too high, most of all in the magnets Fe and FeSn, at 1.7 and 2.6 times the measured."}, "notes": ["BoltzTraP2 interpolated the bands from 514 irreducible k-points. The sums over the Fermi surface are at 300 K, without spin–orbit coupling. The plasma frequency is Drude's, unscreened. All electrons are taken to have one mean free path λ, which isn't calculated. Correlations that make electrons heavier are left out."], "values": {"plasma_frequency_eV": 1.96, "rms_fermi_velocity_1e5_m_per_s": 5.26, "resistivity_times_mean_free_path_1e-16_ohm_m2": 69.0, "lowest_plasma_frequency_eV": 0.79, "highest_plasma_frequency_eV": 2.99, "resistivity_times_mean_free_path_along_best_axis_1e-16_ohm_m2": 30.4, "resistivity_times_mean_free_path_along_worst_axis_1e-16_ohm_m2": 391}, "structure": {"cell": {"a": 13.113, "b": 3.918, "c": 12, "beta": 104.72}, "sites": [["Y", "2a", 0, 0, 0], ["Y", "2a", 0.1138, 0, 0.4315], ["Y", "2a", 0.3021, 0, 0.1941], ["Y", "2a", 0.6988, 0, 0.8062], ["Sc", "2a", 0.8895, 0, 0.5794], ["Se", "2a", 0.0356, 0, 0.7804], ["Se", "2a", 0.269, 0, 0.6491], ["Se", "2a", 0.3388, 0, 0.9502], ["Se", "2a", 0.4975, 0, 0.5093], ["Se", "2a", 0.6605, 0, 0.0536], ["Se", "2a", 0.7465, 0, 0.3621], ["Se", "2a", 0.964, 0, 0.2192]], "relaxed_in": "r²SCAN+rVV10", "starting_structure": "a calculated one from the Alexandria database"}, "ground_state": {"method": "r²SCAN+rVV10", "program": "dft", "energy_above_hull_meV_per_atom": 7, "magnetic_order": "none"}, "notes_on_the_results": {"notes": ["The plasma frequency is 2.99 eV along b, 1.40 at 7° from a and 0.79 at 7° from the normal to the ab plane, with a root mean square of 1.96. On their own k-mesh, these sums have 0.13 states per eV and atom at the Fermi level.", "The resistivity times λ is 30.4 × 10⁻¹⁶ Ω m² along b, 124 at 5° from a and 391 at 5° from the normal to the ab plane, with a harmonic mean of 69.0.", "The remaining notes are on the crystal's structure and ground state.", "The ground state's Fermi level lies about 1.0 eV above a gap of about 0.8 eV, with 1 electron between them for every 12 atoms."]}, "run_times": {"this_property": ["r²SCAN+rVV10 single point with band energies, 5 runs (12 atoms, 160 k-points): from 17 s (bands at 69 k-points) to 54 s (bands at 320 k-points) on 16 vCPUs (AMD EPYC), summing to 3.4 min.", "BoltzTraP2, band interpolation and Boltzmann transport, 3 runs (12 atoms, 3 bands): from 3 s (69 irreducible k-points) to 3 s (514 irreducible k-points) on 4 vCPUs (AMD EPYC), summing to 9 s.", "Together these used 56 vCPU-minutes."]}}